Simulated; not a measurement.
{"title": "A matched pair for the selective deposition of Ru: RuO₄, with OctSH as the inhibitor, on Ru(0001) and on SiO₂", "precursor": "RuO₄ [ruthenium tetroxide]", "inhibitor": "OctSH [1-octanethiol]", "co-reactant": "H₂ [hydrogen]", "series": ["Selective deposition: RuO₄ [ruthenium tetroxide], after each inhibitor, on two surfaces. The first is bare Ru(0001), and the second is amorphous SiO₂ with 4.1 OH per nm²"], "method": "Plane-wave PAW DFT, on periodic slabs. Learned potentials quenched any glass and proposed the poses and paths, and r²SCAN+rVV10 refined the lowest, so it gives the structures, bond lengths and charges. The other functionals' energies are single points on those structures, with hybrids only where the slab has a gap. A lower pose or path may exist, and only a few sorts of first reaction were searched. On a layer those were up to three sorts at what is left of the surface, and one attack on the inhibitor.", "known_errors": "Such calculations failed our test of whether they predict a measured selectivity. A kinetic rule, which we fixed beforehand, turned their energies into a call of growth on one surface, on the other, or with no selectivity. It was right for 22 of 50 published cases (44%), where always saying “no selectivity” is right for 25. Of the 25 selective cases it got 6 and had 3 backwards, and it called 9 of the other 25 selective. Where all the functionals agreed it was right for 19 of 38. On 24 further cases it got 11, as does that same guess. This tests the slabs, the energies and that rule together, and says nothing of any one energy's accuracy. The simpler comparisons of rates that are given here weren't tested themselves, and neither they nor the methods' agreement should be read as a forecast of whether or where a film grows. Each surface is one small, ideal patch, which is taken to stay as it is. A rate is that of the most reactive site that was found, however scarce, so a face with few such sites can seem as reactive as one with many. Steps, grain boundaries, dirt, later reactions, the precursor's decomposition in the gas and the growth of nuclei are left out, so a ratio of first steps' rates isn't a film's selectivity. This method's transition states missed our check against measurements: r²SCAN+rVV10 put 18 of 19, mostly of small molecules on silicon and metals, lower against the gas than experiments do, and was off by 0.38 eV on average (76% of their mean size, or 3.7 decades in a rate at 250 °C), and rev-vdW-DF2 by 0.30 eV (59%). A second check judged r²SCAN+rVV10's mean errors by pass marks that we fixed beforehand. Its measurements are mostly of small molecules, and its desorptions mostly of weakly bound ones, near 200 K. The 55 free-energy barriers to desorption from metals were 22% off, mostly too high, which passes, but is no better than guessing one value for all (rev-vdW-DF2 was 30% off, mostly too low, and misses). Without Au and Ag r²SCAN+rVV10's error is 32%, which would miss. The 31 on bare oxides and graphite were 18% off, which passes (rev-vdW-DF2 was 29% off, and misses). The 20 prefactors of desorption were 1.5 decades off, mostly too high, which only just passes, but is no better than guessing one value for all. The 16 free-energy barriers to a first reaction on metals were 26% off, mostly too low, which misses (rev-vdW-DF2 was 26% off, mostly too low, and misses). The 14 free-energy barriers to a layer's decomposition on metals were 51% off, mostly too high, which misses, and is no better than guessing one value for all (rev-vdW-DF2 was 50% off, and misses). The worst was four times too high, in a perfect layer that left its fragments no free site, and 3 more layers gave no value. The 10 chances that a precursor reacts at a collision were 4.2 decades off, too high in 8, which misses, and is no better than guessing one value for all (rev-vdW-DF2 was 4.0 decades off, too high in 8, and misses). About half of those references are our estimates from the dose that saturates a face, whereas the calculation is for its best site. The 12 chances that H₂ or CH₄ reacts at a collision with a metal were 1.6 decades off, too high in 12, which passes (rev-vdW-DF2 was 1.0 decades off, too high in 10, and passes). The 43 full layers' densities were 27% off, which misses. On metals the outcome was right for 42 of 43 molecules that react on heating, and 18 of 27 that leave whole, which misses. Another 5 of its slowest cases hadn't ended. No rate was checked for a precursor of Mo, Ru or Hf, on a native oxide, or for any precursor on a layer. The SiO₂ slab isn't in its lowest form. The values here count from the slab as it was prepared, unless they say otherwise.", "definitions": "Energies are electronic ones, in eV, with no zero-point term. A binding energy, a top and a reaction energy count from the surface and the molecule apart, and are negative where they lie lower. A reaction's top is its highest saddle, or what stands in for one, and its products may lie higher still. Its barrier is that top above the whole molecule's bound state, as it's given. No barrier was searched between that state and the gas or a path's start, so the desorption barrier is taken as the binding's size. A reaction's values are those of the site where its path was followed, and its product may lie lower at another. A table of the fastest reaction's rates takes each method's own fastest at each temperature. But on a layer each reaction's way in from the gas was followed too, and gives the top where it's the harder step. A layer's loss counts from the intact layer, with any co-reactant apart. It's that of one of the better-held molecules, so a weaker one may go sooner, and the last ones later. A method that has no value for it is given r²SCAN+rVV10's in the fates. Those and the uptakes are a freshly dosed layer's, before any co-reactant. A star marks what is bound to the surface, and ·H a molecule or ligand that has taken up a hydrogen.", "rates": {"about": "Rates are by transition-state theory, from each named method's energies on r²SCAN+rVV10's structures, with a value for each temperature. The spread is the range of the methods' logarithms. rev-vdW-DF2 and optB88-vdW are close kin, so their agreement shows little. Gases are ideal, with their translation, rigid rotation, symmetry number and spin. Calculated vibrations are r²SCAN+rVV10's harmonic ones, of the whole molecule and of the surface's light atoms that it engages. A small imaginary one counts as real, and any under 50 cm⁻¹ is raised to that. Vibrations from the clean face are r²SCAN+rVV10's harmonic ones for the same sort of state without the inhibitor, so they leave out any entropy that crowding takes. Estimated vibrations come from a rule of ours, which turns a gas's rigid motions into soft vibrations and is fitted to calculated ones, so their prefactors are only typical ones. On 919 calculated states, most of them outside that fit, it misses the free energy's thermal part by 12% on average (about 13-fold in a rate at 280 °C), and by far more with bulky ligands, so it's shifted to match a like calculated state where there is one. Every site is taken to cover 0.2 nm², to match the calculated one, to ignore its neighbours and to trap each molecule that strikes it while it's empty. Desorption follows from that by detailed balance. “At once” marks a constant over kT/h, about 10¹³ s⁻¹, where this theory fails and no spread is given. A reaction's rate is how fast an unreacted site is converted for good, if that were its only reaction. A product can fall back until its by-product leaves, or until a further step uses it up, which is assumed to take a second. Only the time that a site spends unreacted is counted, unless a reaction's note says otherwise, so a rate can exceed that step's. A reaction with no barrier, whose product lies below the bound molecule, is taken straight from the gas, with no wait as that molecule, so its rate is an upper limit. A layer's group that leaves as a molecule counts as lost only once it's in the gas. An H atom that splits off an arriving molecule on a metal is assumed not to return. The rate includes the wait for a molecule, so it can't exceed the collisions, and methods that all reach that limit may still differ on the barrier. Tunnelling, other conformers and a weakly bound molecule's free gliding are left out, so the spread isn't the whole error. These are single steps on an ideal face, and not rates of growth.", "celsius": [150, 250, 350], "pressures_Pa": {"precursor": 10, "inhibitor": 100, "co-reactant": 100}}, "surfaces": {"Ru(0001)": {"is": "bare Ru(0001)", "work_function_eV": {"r²SCAN+rVV10": 5.15}}, "SiO₂": {"is": "amorphous SiO₂ with 4.1 OH per nm²", "note": "This is one patch of 1.5 nm² of one glass, whose sites differ from each other and from other patches'. It has strained small rings, and hollows about 5 Å deep.", "slab's_band_edges_from_the_vacuum_eV": {"r²SCAN+rVV10": {"highest_filled": -8.15, "lowest_empty": -1.93}, "HSE06-D3(BJ)": {"highest_filled": -9.09, "lowest_empty": -1.75}}}}, "precursor_on_the_clean_surfaces": {"Ru(0001)": {"cell": "1.01 nm², 64 atoms before the gas, 3×3 k-points and 540 eV", "doubts": ["Some of these results are doubtful; see the notes after them."], "whole_molecule": {"held_by": "9 bonds between its O and the face's Ru and 1 bond between its Ru and the face's Ru", "shortest_distances_Å": {"its O to the face's Ru": 2.13, "its Ru to the face's Ru": 2.78}, "its_most_stretched_bond": "Ru–O, by 17%", "bader_charge_of_the_bound_molecule_e": -1.9, "binding_energy_eV": {"r²SCAN+rVV10": -4.76, "rev-vdW-DF2": -4.09, "optB88-vdW": -4.15, "spread": "0.67 eV (14%)"}, "vibrations": "calculated", "desorption": {"log10_prefactor_per_second_at_250_C": 16.8, "log10_rate_constant_per_second": {"r²SCAN+rVV10": [-39.2, -28.5, -21.2], "rev-vdW-DF2": [-31.1, -21.9, -15.7], "optB88-vdW": [-31.9, -22.5, -16.2], "spread": [8.1, 6.6, 5.5]}}}, "fastest_reaction_by_r²SCAN+rVV10_at_250_C": {"equation": "RuO₄ → RuO₃* + O*", "doubts": ["Some of these results are doubtful; see the notes after them."], "sort": "scission of its Ru–O bond", "lengths_at_its_top_Å": {"Ru–O, parting": 2.31}, "bader_charge_of_the_gas's_atoms_at_its_end_e": -2.4, "reaction_energy_eV": {"r²SCAN+rVV10": -5.64, "rev-vdW-DF2": -4.83, "optB88-vdW": -4.86, "spread": "0.81 eV (14%)"}, "vibrations": "calculated", "notes_on_the_results": {"doubts": ["One of its bonds parts where no saddle was located, so its saddle is that of another stage.", "Its reaction energy is that of a lower form of the product, to which no way was calculated."]}}, "notes_on_the_results": {"doubts": ["The search for poses also met a reacted state (RuO₄ → RuO₂* + O* + O*) at about -6.7 eV in r²SCAN+rVV10, below the bound molecule and every product on the surface that is given. No path to it is given, so the molecule may be held more firmly than these values and rates suggest.", "One of its paths starts from a minimum at about -5.3 eV in r²SCAN+rVV10, which lies below the bound molecule but wasn't counted as whole. A molecule that settles there is held more firmly, and may face higher barriers, than is given."]}}, "SiO₂": {"cell": "1.45 nm², 101 atoms before the gas, 1×1 k-points and 540 eV", "whole_molecule": {"held_by": "no bond or hydrogen bond, going by distances", "shortest_distances_Å": {"its Ru to the face's O": 3.24}, "bader_charge_of_the_bound_molecule_e": -0.02, "binding_energy_eV": {"r²SCAN+rVV10": -0.64, "rev-vdW-DF2": -0.49, "optB88-vdW": -0.7, "HSE06-D3(BJ)": -0.7, "ωB97M-V": -0.62, "spread": "0.21 eV (33%)"}, "vibrations": "calculated", "desorption": {"log10_prefactor_per_second_at_250_C": 15.2, "log10_rate_constant_per_second": {"r²SCAN+rVV10": [8.9, 10.1, 10.9], "rev-vdW-DF2": [10.6, 11.5, 12.1], "optB88-vdW": [8.2, 9.5, 10.4], "HSE06-D3(BJ)": [8.2, 9.6, 10.5], "ωB97M-V": [9.1, 10.3, 11.1], "spread": [2.4, 2.0, 1.7]}}}, "fastest_reaction_by_r²SCAN+rVV10_at_250_C": {"equation": "O–H* + RuO₄ → O–RuO₃(OH)*", "doubts": ["Some of these results are doubtful; see the notes after them."], "sort": "addition of the face's O–H to its oxo ligand", "lengths_at_its_top_Å": {"O–H, parting": 1.39, "H–O, forming": 1.07, "Ru–O, forming": 2.22}, "bader_charge_of_the_gas's_atoms_at_its_end_e": -0.1, "reaction_energy_eV": {"r²SCAN+rVV10": 0.51, "rev-vdW-DF2": 0.62, "optB88-vdW": 0.41, "HSE06-D3(BJ)": 0.64, "ωB97M-V": 0.67, "spread": "0.26 eV (51%)"}, "vibrations": "calculated", "log10_prefactor_per_second_at_250_C": 11.0, "notes_on_the_results": {"doubts": ["By r²SCAN+rVV10 at 250 °C its product mostly falls back, so its rate rests on the assumed further step, and would be higher if that is quicker."]}}}}, "inhibitor_on_the_clean_surfaces": {"Ru(0001)": {"cell": "1.57 nm², 100 atoms before the gas, 3×3 k-points and 510 eV", "doubts": ["Some of these results are doubtful; see the notes after them."], "whole_molecule": {"held_by": "2 bonds between its S and the face's Ru", "shortest_distances_Å": {"its S to the face's Ru": 2.3}, "bader_charge_of_the_bound_molecule_e": -0.07, "binding_energy_eV": {"r²SCAN+rVV10": -2.66, "rev-vdW-DF2": -2.24, "optB88-vdW": -2.25, "spread": "0.42 eV (16%)"}, "vibrations": "calculated", "desorption": {"log10_prefactor_per_second_at_250_C": 20.3, "log10_rate_constant_per_second": {"r²SCAN+rVV10": [-11.7, -5.6, -1.4], "rev-vdW-DF2": [-6.7, -1.5, 1.9], "optB88-vdW": [-6.8, -1.6, 1.9], "spread": [5.0, 4.1, 3.3]}}}, "fastest_reaction_by_r²SCAN+rVV10_at_250_C": {"equation": "OctSH → C₈H₁₇S* + H*, by S–H scission", "doubts": ["Some of these results are doubtful; see the notes after them."], "sort": "scission of its S–H bond", "bader_charge_of_the_gas's_atoms_at_its_end_e": -0.61, "vibrations": "calculated", "notes_on_the_results": {"doubts": ["No barrier was found on the path to its product, so its rate is an upper limit.", "Its reaction energy is that of a lower form of the product, to which no way was calculated."]}}, "other_reactions": [{"equation": "OctSH → C₈H₁₇S* + H*, by C–H scission", "doubts": ["Some of these results are doubtful; see the notes after them."], "notes_on_the_results": {"doubts": ["Its reaction energy is that of a lower form of the product, to which no way was calculated."]}}], "notes_on_the_results": {"doubts": ["The bound molecule comes within 2.2 Å of its periodic image, so its energy includes that contact."]}}, "SiO₂": {"cell": "2.90 nm², 202 atoms before the gas, 1×1 k-points and 540 eV", "whole_molecule": {"held_by": "2 hydrogen bonds between its S and the face's H", "shortest_distances_Å": {"its S to the face's H": 2.22}, "bader_charge_of_the_bound_molecule_e": 0.09, "binding_energy_eV": {"r²SCAN+rVV10": -1.04, "rev-vdW-DF2": -1.0, "optB88-vdW": -1.32, "HSE06-D3(BJ)": -1.18, "ωB97M-V": -1.04, "spread": "0.32 eV (31%)"}, "vibrations": "calculated", "desorption": {"log10_prefactor_per_second_at_250_C": 18.4, "log10_rate_constant_per_second": {"r²SCAN+rVV10": [7.4, 9.5, 10.9], "rev-vdW-DF2": [7.9, 9.9, 11.3], "optB88-vdW": [4.0, 6.8, 8.6], "HSE06-D3(BJ)": [5.6, 8.1, 9.7], "ωB97M-V": [7.3, 9.4, 10.9], "spread": [3.9, 3.1, 2.7]}}}, "fastest_reaction_by_r²SCAN+rVV10_at_250_C": {"equation": "OH* + OctSH → C₈H₁₇S* + H₂O", "sort": "condensation of its S–H with the face's O–H group", "lengths_at_its_top_Å": {"S–H, parting": 1.53, "Si–O, parting": 1.91, "H–O, forming": 1.39, "Si–S, forming": 2.27}, "reaction_energy_with_the_by_product_in_the_gas_eV": {"r²SCAN+rVV10": -0.05, "rev-vdW-DF2": -0.09, "optB88-vdW": -0.36, "HSE06-D3(BJ)": -0.28, "ωB97M-V": -0.13, "spread": "0.31 eV"}, "desorption_barrier_of_the_by_product_eV": {"r²SCAN+rVV10": 0.56, "rev-vdW-DF2": 0.54, "optB88-vdW": 0.57, "HSE06-D3(BJ)": 0.55, "ωB97M-V": 0.5, "spread": "0.07 eV (12%)"}, "vibrations": "calculated", "log10_prefactor_per_second_at_250_C": 11.1}, "other_reactions": [{"equation": "OctSH → C₈H₁₇S* + H*, by S–H scission, opening one of the face's Si–O bonds", "doubts": ["Some of these results are doubtful; see the notes after them."], "notes_on_the_results": {"doubts": ["At 250 °C its product mostly falls back.", "A path with a saddle 0.32 eV lower was passed over, for its poorer product or its other stages.", "Its reaction energy is that of a lower form of the product, to which no way was calculated."]}}]}}, "inhibitor_layers": {"Ru(0001)": {"form": "a layer of C₈H₁₇S from OctSH, held by S–Ru bonds (OctSH → C₈H₁₇S* + ½ H₂)", "molecules_in_the_cell": 9, "molecules_per_nm2": 5.7, "height_Å": 13.1, "bonds_to_the_face": {"S–Ru": {"for_each_molecule": 3.0, "mean_Å": 2.38}}, "share_of_the_face_hidden_from_above": 0.99, "widest_opening_from_above_Å": 0.4, "widest_opening_with_one_missing_Å": 2.5, "energy_of_adding_the_first_eV": {"r²SCAN+rVV10": -3.48, "rev-vdW-DF2": -3.05, "optB88-vdW": -3.08, "spread": "0.43 eV (12%)"}, "loss_by_heat": {"equation": "C₈H₁₇S* → C₈H₁₇* + S*", "doubts": ["Some of these results are doubtful; see the notes after them."], "reaction_energy_eV": {"r²SCAN+rVV10": 0.49, "rev-vdW-DF2": 0.42, "optB88-vdW": 0.37, "spread": "0.12 eV (24%)"}, "vibrations": "calculated and estimated", "log10_rate_of_crossing_its_top_per_molecule_per_second": {"r²SCAN+rVV10": [4.2, 6.0, 7.1], "rev-vdW-DF2": [5.4, 6.9, 7.9], "optB88-vdW": [5.4, 6.9, 8.0], "spread": [1.2, 0.9, 0.9]}, "notes_on_the_results": {"doubts": ["By r²SCAN+rVV10 at 250 °C its product mostly falls back, so its rate of crossing is an upper limit on its decomposing by this path.", "In C₈H₁₇S* → C₈H₁₇* + S* nothing was followed to the gas. Its products lie where the path ended, which may be far above their lowest places. So the molecule may decompose nearly as fast as it crosses that top.", "The layer is crowded, in that its weakest molecule gains 1.1 eV less than a lone one in r²SCAN+rVV10. Any one molecule's loss can relieve that, so a fast loss may only thin the layer."]}}, "loss_by_H₂": {"equation": "C₈H₁₇S* + H₂ → OctSH + H*", "doubts": ["Some of these results are doubtful; see the notes after them."], "note": "In r²SCAN+rVV10 its top is crossed far faster than this, and the rate is set by the escape of what leaves.", "reaction_energy_with_the_by_product_adsorbed_eV": {"r²SCAN+rVV10": 0.52, "rev-vdW-DF2": 0.64, "optB88-vdW": 0.72, "spread": "0.20 eV (38%)"}, "reaction_energy_with_the_by_product_in_the_gas_eV": {"r²SCAN+rVV10": 2.8, "rev-vdW-DF2": 2.68, "optB88-vdW": 3.17, "spread": "0.49 eV (17%)"}, "vibrations": "calculated", "log10_rate_per_molecule_per_second": {"r²SCAN+rVV10": [-23.6, -16.1, -11.8], "rev-vdW-DF2": [-21.1, -15.0, -10.9], "optB88-vdW": [-26.8, -19.6, -14.8], "spread": [5.7, 4.6, 3.9]}, "notes_on_the_results": {"doubts": ["This is of H₂'s binding. No bound state of the whole molecule was found.", "The layer is crowded, in that its weakest molecule gains 1.1 eV less than a lone one in r²SCAN+rVV10. Any one molecule's loss can relieve that, so a fast loss may only thin the layer."]}}}, "SiO₂": {"no_layer": "No layer was built, since by r²SCAN+rVV10 the whole molecule leaves within a second even at 100 °C, and no reaction that was found would leave a lasting product within an hour at 1 kPa and up to 400 °C."}}, "precursor_on_a_full_layer": {"Ru(0001)": {"note": "These take the layer as given, though r²SCAN+rVV10 doesn't show it to stay at 150 or 250 or 350 °C.", "cell": "1.57 nm², with 334 atoms in the slab and its layer, 2×2 k-points and a cutoff of 540 eV", "doubts": ["Some of these results are doubtful; see the notes after them."], "whole_molecule": {"held_by": "the charge that it has traded with the surface, with no bond or hydrogen bond, going by distances", "shortest_distances_Å": {"its Ru to an inhibitor's H": 3.01}, "height_of_its_Ru_above_the_undisturbed_layer's_highest_heavy_atom_Å": 1.9, "bader_charge_of_the_bound_molecule_e": -0.42, "binding_energy_eV": {"r²SCAN+rVV10": -0.78, "rev-vdW-DF2": -0.63, "optB88-vdW": -0.78, "spread": "0.15 eV (19%)"}, "vibrations": "estimated", "desorption": {"log10_prefactor_per_second_at_250_C": 15.4, "log10_rate_constant_per_second": {"r²SCAN+rVV10": [7.4, 9.0, 10.0], "rev-vdW-DF2": [9.3, 10.5, 11.2], "optB88-vdW": [7.4, 9.0, 10.0], "spread": [1.9, 1.5, 1.2]}}}, "other_reactions": [{"doubts": ["Some of these results are doubtful; see the notes after them."], "r²SCAN+rVV10": {"reaction_energy_eV": -2.82}, "notes_on_the_results": {"doubts": ["Its top is a constrained structure, and no saddle.", "Its top is a structure with the whole precursor held where its way in between the inhibitors was hardest in the learned potential. That top, and so the barrier, are those of getting in between the inhibitors, and not of the change in bonds.", "Other bonds changed too, or an inhibitor was pushed up, and the energies include that."]}}], "notes_on_the_results": {"doubts": ["The whole precursor binds more strongly once it has entered between the inhibitors, which is listed as a reaction.", "The bound precursor is partly or wholly an ion, with no bond to the face or the layer. Such ions repel, so this binding holds only for about one to a cell, and doesn't show that they would fill the sites. No hybrid checked that transfer of charge, which semilocal functionals tend to overstate."]}}}, "precursor_on_a_layer_with_one_molecule_missing": {"Ru(0001)": {"note": "These take the layer as given, though r²SCAN+rVV10 doesn't show it to stay at 150 or 250 or 350 °C.", "cell": "1.57 nm², with 308 atoms in the slab and its layer, 2×2 k-points and a cutoff of 540 eV", "not_searched": ["No further reaction was searched, since in the learned potential the precursor reacts freely with the face itself."], "whole_molecule": {"held_by": "bonding of its O to the face's Ru", "shortest_distances_Å": {"its O to the face's Ru": 1.96}, "height_of_its_Ru_above_the_undisturbed_layer's_highest_heavy_atom_Å": -8.3, "bader_charge_of_the_bound_molecule_e": -1.58, "binding_energy_eV": {"r²SCAN+rVV10": -4.2, "rev-vdW-DF2": -3.7, "optB88-vdW": -3.74, "spread": "0.50 eV (12%)"}, "vibrations": "estimated", "desorption": {"log10_prefactor_per_second_at_250_C": 17.7, "log10_rate_constant_per_second": {"r²SCAN+rVV10": [-32.1, -22.5, -16.1], "rev-vdW-DF2": [-26.2, -17.8, -12.1], "optB88-vdW": [-26.6, -18.1, -12.4], "spread": [5.9, 4.7, 4.0]}}}, "notes_on_the_results": {"doubts": ["The search met a form of the layer that lies 0.45 eV below the one that it was given, and its energies count from that."]}}}, "comparison": {"about": "These are calculated steps on ideal slabs, and no forecast of whether or where a film grows, even where the methods agree. A rule that we built on such steps called 22 of 50 published cases of selective deposition rightly (44%), where always saying “no selectivity” gets 25. What follows comes from the same states as the rates above. The precursor's uptake is how often an empty site gains it for at least a second. Where the bound molecule stays that long, every collision is assumed to count, less any that a calculated saddle before that state turns back. Otherwise it's the collisions times the chance of its likeliest reaction that leaves its central atom there. It has a range where a product can fall back or carry that atom off, or where the whole molecule, if it ignored its neighbours, would fill most sites but leaves within a second, as the further step that uses that state up takes a second or no time. Where r²SCAN+rVV10 has a by-product leave within that second, its calculated exit is the further step, and gives no range. By our own criterion the inhibitor stays where a lone molecule takes the layer's form within 100 s at 100 Pa, and then can't return to the gas within a second. A form that loses an H to a metal, or an acidic one to a bare metallic nitride's N or a metal's adsorbed O (whose hop to the metal is assumed), stays instead unless it's over 0.2 eV uphill in free energy, with that H adsorbed or gone as H₂ at 0.1 Pa, and always where we lack the H's energy. The layer is then taken to be complete, unless heat removes one of its molecules, or takes one over the top of a scission on a metal (other than a β hydrogen's), within a second, which may only thin it, and the precursor then has no rate. Nor has it where a form that wouldn't last crosses such a top, or loses one of two fragments other than H, sooner than it returns to the gas. Otherwise, where no form stays the surface is taken to be clean, though a few molecules may still break there, and where only another form does, whose layer wasn't calculated, the precursor has no rate. A layer is full by our own cut-off on what a further molecule gains, and a missing molecule's site is as it was before the inhibitor came. Further bonds, cross-links and reactions of a molecule's leftover ligands are left out, and only a few sorts of loss were searched. A form that has given off a by-product is assumed not to return, though on a hydroxylated oxide it might, by taking a neighbouring OH's proton.", "the_inhibitor's_fate": {"Ru(0001)": {"r²SCAN+rVV10": ["thins or decomposes", "thins or decomposes", "thins or decomposes"], "rev-vdW-DF2": ["thins or decomposes", "thins or decomposes", "thins or decomposes"], "optB88-vdW": ["thins or decomposes", "thins or decomposes", "thins or decomposes"]}, "SiO₂": {"r²SCAN+rVV10": ["reacts too slowly to stay", "reacts too slowly to stay", "reacts too slowly to stay"], "rev-vdW-DF2": ["reacts too slowly to stay", "reacts too slowly to stay", "reacts too slowly to stay"], "optB88-vdW": ["reacts too slowly to stay", "reacts too slowly to stay", "reacts too slowly to stay"], "HSE06-D3(BJ)": ["reacts too slowly to stay", "reacts too slowly to stay", "reacts too slowly to stay"], "ωB97M-V": ["reacts too slowly to stay", "reacts too slowly to stay", "reacts too slowly to stay"]}}, "log10_of_the_precursor's_uptake_on_Ru(0001)_over_that_on_SiO₂": {"without the inhibitor": {"r²SCAN+rVV10": ["11.3 to 23.4", "10.0 to 22.0", "9.1 to 21.1"], "rev-vdW-DF2": ["12.2 to 24.7", "10.7 to 23.1", "9.6 to 21.9"], "optB88-vdW": ["10.1 to 22.2", "9.0 to 21.1", "8.2 to 20.3"], "spread": [2.5, 2.0, 1.6]}}, "at_250_C": {"the inhibitor": "By r²SCAN+rVV10, on Ru(0001) the inhibitor thins or decomposes, and on SiO₂ it reacts too slowly to stay. On Ru(0001) heat breaks up a better-held molecule of the layer in very roughly 10^-6 s (C₈H₁₇S* → C₈H₁₇* + S*, +0.5 eV), though its fragments may rejoin. What that leaves can differ from the calculated gap.", "without the inhibitor": "By r²SCAN+rVV10, on Ru(0001) the precursor binds by 4.8 eV and stays, and is assumed to be taken up at every collision, which is an upper limit, as any barrier on its way in is left out. On SiO₂ the precursor is taken up by reacting (O–H* + RuO₄ → O–RuO₃(OH)*), at under 10^-10 s⁻¹, or at about 10^-6 s⁻¹ if that product, which can fall back, is used up at once. Its calculated uptake is at least tenfold faster on Ru(0001) by all 3 methods."}}, "run_times": {"about": "Measured hours of all the calculations that this pair draws on, most of which other records share. A card is a GPU.", "programs": ["dft", "dft", "PET-MAD-S 1.6.0", "dft-python", "simple-dftd3 1.7"], "r²SCAN+rVV10": {"core_hours": 2910.5}, "rev-vdW-DF2": {"core_hours": 455.93}, "optB88-vdW": {"core_hours": 403.13}, "HSE06-D3(BJ)": {"core_hours": 0.06, "card_hours": 0.1}, "ωB97M-V": {"core_hours": 0.16, "card_hours": 0.26}, "searches, and other runs": {"core_hours": 1032.74, "card_hours": 0.2}}}